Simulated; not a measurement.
{"fragment": "Ru(CO)4", "formula": "RuC4O4", "face": "CsCl-type RuSi(110)", "about": "Part of a network of reactions for the thermal atomic layer deposition of RuSi on itself. The slab was cut from the crystal at rev-vdW-DF2's lattice (a = 2.931 Å), and is 6.3 Å thick, with its lowest 50% of atoms held and Ru and Si outermost. In rev-vdW-DF2 it had the lowest surface energy of 8 endings of 5 low-index faces that aren't polar, each in its smallest cell, at chemical potentials midway between those of the film's equilibria with its two neighbouring solids. In rev-vdW-DF2's tests of this slab with Cl, CO and an adatom, a finer k-mesh than the energies' moved an energy of adsorption by up to 0.03 eV (1.5%), a wider cell (where the site was the same) by 0.02 eV (1.1%), and more held layers by 0.04 eV (2.2%), where the percentages are of those energies' mean size. The film is taken to be this form of the crystal, though it may grow in another, or be amorphous.", "method": "Plane-wave PAW DFT. rev-vdW-DF2 made the structures and vibrations, from starts that learned potentials proposed, and r²SCAN+rVV10, optB88-vdW and RPBE are single points on those structures. optB88-vdW is close kin to rev-vdW-DF2, so their agreement shows little, and RPBE has no dispersion, so it binds large fragments too weakly. A star marks what is adsorbed. Each fragment is alone in its cell on a clean face, where a film that grows is crowded and rough. Energies are electronic, with no zero-point energy unless they say so. The slab is Ru32Si32, with its lowest 32 atoms held, in a cell of 0.97 nm² by 22.5 Å, with a dipole correction. Its k-mesh is 2×2 shifted for structures and 3×3 for energies, which are extrapolated from a Gaussian smearing of 0.2 eV. Each energy had a search for lower electronic states. rev-vdW-DF2's also tested for a magnet, and the other methods have spin only where it found one. Free molecules and solids were relaxed in rev-vdW-DF2 too, in cells and meshes of their own, and each method has one cutoff for them and the slab. Atoms count as bonded within 1.22 times the sum of their covalent radii plus 0.1 Å, and hollows of different stacking aren't told apart. Wavenumbers are with the slab held still, so by the reduced mass the stretch of a bond to one of its atoms is too low, by up to about half where that atom is much the lighter.", "search": "The learned potential PET-MAD relaxed 112 starts, which were made by bringing the free molecule down onto the face, and as that could put its centre on the slab, 72 more that were docked. It then tried 96 changes to the lowest. Another learned potential relaxed 144 more starts. DFT relaxed 2 of the proposed structures.", "known_errors": ["Against 9 binding energies of H, O and small molecules on Ru, Rh and Ir, derived from measurements, the mean absolute error was 0.33 eV (29% of the mean size) in rev-vdW-DF2, 0.49 (43%) in r²SCAN+rVV10, 0.33 (29%) in optB88-vdW and 0.29 (25%) in RPBE. In rev-vdW-DF2, all of them were too strong. RPBE's error is mostly that of NH₃ and two alkanes, which it binds too weakly or not at all. In rev-vdW-DF2, 7 differences between them of over 0.2 eV (0.61 on average) were 25% off, and 100% had the right sign. So rev-vdW-DF2 missed our pass mark (0.2 eV and 25%, with differences under 50% off and 85% right in sign). Trends between faces are barely tested. No measured case had a halogen, a precursor or a large ligand, or was on Mo or a compound.", "In all 26 whole reactions that were checked against tabulated enthalpies (of metal halides, carbonyls and RuO₄), all four methods put the way from the gaseous precursor to the film too far uphill, by a mean 1.6 to 1.9 eV a molecule (47% to 57% of the mean size). Their spread doesn't show this error, and how it's shared among the steps is unknown.", "A random 75 early fragments were searched again, about three times as hard and from another seed. In rev-vdW-DF2 that found a state over 0.1 eV lower (3% of a mean formation energy) in 6 of them, by at most 0.8 eV. The larger ones among them had had about 50 to 65 starts on PET-MAD, where later ones have 112."], "first_starts_that_became_something_else_on_PET-MAD": {"Ru(CO)3* + CO*": 27}, "adsorption_energy_eV": {"reaction": "Ru(CO)4(g) → Ru(CO)4*", "rev-vdW-DF2": -3.34, "r²SCAN+rVV10": -3.69, "optB88-vdW": -3.24, "RPBE": -1.85, "range": "1.84 eV, 61% of their mean size (0.45 eV without RPBE)", "signs": "agree"}, "formation_energy_eV": {"reaction": "Ru(solid) + 4 CH4(g) + 4 H2O(g) → Ru(CO)4* + 12 H2(g)", "rev-vdW-DF2": 5.69, "r²SCAN+rVV10": 6.54, "optB88-vdW": 5.33, "RPBE": 7.0, "range": "1.67 eV, 27% of their mean size (1.21 eV without RPBE)", "signs": "agree"}, "desorption": {"about": "Whole, by detailed balance with an ideal gas, assuming that every collision sticks with no barrier, on 15 sites a nm². It may react sooner. The adsorbate's atoms vibrate harmonically on a rigid slab, with imaginary modes and those under 50 cm⁻¹ raised to that, which understates the entropy of what is loosely bound.", "°C": [200, 300, 400], "rev-vdW-DF2_zero_point_change_on_adsorbing_eV": 0.01, "free_energy_of_adsorption_at_10_Pa_eV": {"rev-vdW-DF2": [-1.93, -1.64, -1.36], "r²SCAN+rVV10": [-2.28, -2.0, -1.72], "optB88-vdW": [-1.83, -1.54, -1.26], "RPBE": [-0.44, -0.15, 0.13]}, "log10_rate_constant_per_s": {"rev-vdW-DF2": [-16.8, -10.8, -6.5], "r²SCAN+rVV10": [-20.6, -13.9, -9.2], "optB88-vdW": [-15.7, -9.9, -5.8], "RPBE": [-0.9, 2.4, 4.6], "range": [19.7, 16.3, 13.8], "range_without_RPBE": [4.9, 4.0, 3.4]}}, "in_rev-vdW-DF2": {"bonded": "Ru to 2 Ru and 2 Si; C to 1 Ru (×2)", "bonds_to_the_slab_Å": {"Ru1–Si(s)": [2.52, 2.52], "Ru1–Ru(s)": [2.86, 2.86], "C4–Ru(s)": [2.06], "C6–Ru(s)": [2.06]}, "own_bonds_Å": {"Ru1–C2": 1.92, "C2–O3": 1.15, "Ru1–C4": 2.14, "C4–O5": 1.17, "Ru1–C6": 2.14, "C6–O7": 1.17, "Ru1–C8": 1.92, "C8–O9": 1.15}, "bader_charge_e": -0.43, "bader_charges_e": {"Ru1": 0.45, "C2": 0.96, "O3": -1.09, "C4": 0.79, "O5": -1.09, "C6": 0.79, "O7": -1.09, "C8": 0.96, "O9": -1.09}, "work_function_eV": {"clean": 5.14, "with_it": 5.72}, "d_band_centre_of_the_bonded_atoms_when_clean_eV": -1.33, "largest_move_of_a_slab_atom_Å": 0.14, "wavenumbers_cm-1": "41 46 53 68 71 81 99 101 165 182 208 287 350 363 381 395 395 432 452 456 473 530 531 1825 1848 1990 2034", "poses_and_their_eV_above_it_on_the_structures_mesh": [["Ru to 2 Ru and 2 Si; C to 1 Ru (×2)", 0.0], ["Ru to 2 Ru and 1 Si; C to 1 Ru (×2)", 0.23]], "structure_Å": "Ru1 0.00 0.00 1.92; C2 0.83 1.18 3.19; O3 1.33 1.87 3.96; C4 1.75 -1.23 2.05; O5 2.38 -1.66 2.94; C6 -1.74 1.24 2.05; O7 -2.36 1.69 2.94; C8 -0.84 -1.19 3.17; O9 -1.34 -1.89 3.94; Si(s) 0.90 1.28 -0.06; Si(s) -0.90 -1.28 -0.06; Ru(s) 1.73 -1.22 -0.02; Ru(s) -1.73 1.22 -0.02"}, "run_times": ["a search for a fragment's poses with the learned potential PET-MAD (73 atoms): 1,102 s on 16 vCPUs (AMD EPYC).", "relaxations with a learned potential, and not DFT (73 atoms): 35 s on one shared H100.", "rev-vdW-DF2 relaxation of a slab, 3 runs (64 to 73 atoms): 22 to 180 s each on 16 vCPUs (AMD EPYC).", "rev-vdW-DF2 single point on a slab, with a search for lower electronic states, 3 runs (64 to 73 atoms): 13 to 207 s each on 16 vCPUs (AMD EPYC).", "r²SCAN+rVV10 single point on a slab, with a search for lower electronic states, 2 runs (64 to 73 atoms): 57 to 150 s each on 16 vCPUs (AMD EPYC).", "optB88-vdW single point on a slab, with a search for lower electronic states, 2 runs (64 to 73 atoms): 25 to 56 s each on 16 vCPUs (AMD EPYC).", "RPBE single point on a slab, with a search for lower electronic states, 2 runs (64 to 73 atoms): 15 to 32 s each on 16 vCPUs (AMD EPYC).", "rev-vdW-DF2 force constants of an adsorbate by finite differences in the DFT code, 2 runs (73 atoms): 333 to 362 s each on 16 vCPUs (AMD EPYC)."]}